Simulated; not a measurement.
{"formula": "NbVNiIr", "space_group": "Pmmm", "property": "electric field gradients and quadrupole couplings", "method": {"name": "r²SCAN", "program": "our DFT code", "known_error": "These runs use our DFT code's usual PAW data, as the ground state did."}, "notes": ["The gradients are for atoms at rest. Vzz is the tensor's principal value of largest size. A coupling is the size of eQVzz/h, for the isotope's tabulated quadrupole moment Q (Stone, IAEA, INDC(NDS)-0833, 2021).", "Spin–orbit coupling is left out, which can move the gradients at and beside Ir. In our tests it moved some heavy elements' by next to nothing, and Bi's in Bi₂Se₃ by over half.", "The gradients are those of the magnetic state, whose order, uneven filling of the orbitals or slight distortion can give a site a gradient or an asymmetry that the structure's symmetry forbids. Where it makes a site's atoms differ, the largest is given. An NQR line leaves out the hyperfine field of that order, which would split it.", "The remaining notes are on the crystal's structure and ground state.", "r²SCAN can give a metal moments that are too large, or that the real one lacks, and can choose the wrong order."], "caution": "Some of these results are doubtful; see the notes after them.", "values": {"sites": {"Nb": {"Vzz_1e21_V_per_m2": 2.17, "asymmetry": 0.57, "isotope": "93Nb", "quadrupole_coupling_size_MHz": 16.8, "highest_NQR_line_MHz": 2.72}, "V": {"Vzz_1e21_V_per_m2": -1.08, "asymmetry": 0.03, "isotope": "51V", "quadrupole_coupling_size_MHz": 1.36, "highest_NQR_line_MHz": 0.291}, "Ni": {"Vzz_1e21_V_per_m2": -2.11, "asymmetry": 0.1, "isotope": "61Ni", "quadrupole_coupling_size_MHz": 8.27, "highest_NQR_line_MHz": 4.14}, "Ir": {"Vzz_1e21_V_per_m2": -3.95, "asymmetry": 0.35, "Vzz_axis": "along b", "isotope": "191Ir", "quadrupole_coupling_size_MHz": 78.0, "highest_NQR_line_MHz": 39.8}}}, "structure": {"cell": {"a": 3.782, "b": 3.811, "c": 3.853}, "sites": [["Nb", "1a", 0, 0, 0], ["V", "1d", 0.5, 0, 0.5], ["Ni", "1f", 0.5, 0.5, 0], ["Ir", "1g", 0, 0.5, 0.5]], "relaxed_in": "r²SCAN", "starting_structure": "a calculated one from the Alexandria database"}, "ground_state": {"method": "r²SCAN", "program": "our DFT code", "energy_above_hull_meV_per_atom": 98, "magnetic_order": "antiferromagnetic"}, "notes_on_the_results": {"notes": ["At Ir, a coarser mesh of k-points changes the gradient by 6%.", "By Löwdin's projections in our DFT code, Ir's d orbitals hold 7.95 electrons, and dxy + dx²−y² − (dxz + dyz)/2 − dz² is +0.02, with z along the axis of Vzz. These counts move charge from anions to cations, so they compare only between sites with like neighbours, and to about 0.03 electron. A positive imbalance makes Vzz more positive, but uneven p orbitals, which aren't counted, often outweigh it.", "The gradient at Ir is less sure than the known error says.", "The gradient at Ni is less sure than the known error says. In our repeats of gradients over 0.3 × 10²¹ V/m² that passed our other checks, our DFT code's and VASP's sizes differed by over a quarter at 17 of 48 sites of Ni, against 4% of the sites of most other elements.", "At Nb, V and Ni, a coarser mesh of k-points may change the gradient by up to a quarter, or by 0.04 × 10²¹ V/m² where it is small."]}, "run_times": {"this_property": ["Our DFT code, r²SCAN single point with electric field gradients (8 atoms, 3,564 k-points, spin-polarised): 65 s on 16 vCPUs (Intel Xeon).", "Our DFT code, r²SCAN single point with electric field gradients on a coarser k-mesh as a check (8 atoms, 1,584 k-points, spin-polarised): 66 s on 16 vCPUs (Intel Xeon).", "Our DFT code, r²SCAN single point (8 atoms, 2,560 k-points, spin-polarised): 2.1 min on 16 vCPUs (AMD EPYC).", "Together these used 68 vCPU-minutes."]}}